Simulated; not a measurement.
{"formula": "ZnFeSnO4", "space_group": "Imma", "property": "surface energy and work function", "of": {"face": "(1 0 1)", "termination": "half a plane of Fe, with Zn at 0.69 Å beneath it as cut"}, "method": {"name": "r²SCAN on a slab", "program": "dft", "known_error": "In our r²SCAN tests on four faces of Fe and Ni, work functions were 0.25 to 1.0 eV too low, and Fe's mean surface energy matched measurement; other magnets' are untested."}, "notes": ["The slab was started in the crystal's magnetic order, and no other was tried at the face.", "The surface stress is rough: in our test on one face of a metal, it went from 0.8 to 1.9 N/m with the mesh and the thickness.", "The moments are sizes, for each element's outermost atoms, however deep those lie. Each is within a sphere whose radius is about 0.4 of its atom's shortest bond, so a change in that bond at the face changes the value by that alone.", "The cut leaves half of one plane on each side, and a face that ends in a whole plane can have very different values.", "The cut breaks 9.0 Fe–O (2.10 to 2.18 Å) and 6.0 Zn–O (2.02 Å) bonds per nm², for the two new faces together.", "The slab's atoms weren't shaken in DFT, so any distortion that orders the orbitals at the face may have been missed. In our tests with a U on six faces whose ions have a choice of orbitals, shaking lowered two surface energies, by 12 and 23%.", "The slab is bare and stoichiometric. A learned potential (PET-OMat) chose its cut and starting positions, from which r²SCAN relaxed it. A reconstruction may have been missed, and no other thickness was tried.", "The values leave out spin–orbit coupling.", "The remaining notes are on the crystal's structure and ground state.", "Without a U, r²SCAN can turn an insulating oxide or halide with moments into a metal.", "r²SCAN can give a metal moments that are too large, or that the real one lacks, and can choose the wrong order."], "caution": "Some of these results are doubtful; see the notes after them.", "values": {"surface_energy_J_per_m2": 1.05, "work_function_eV": 3.42, "tensile_surface_stress_averaged_over_directions_N_per_m": -0.7, "outer_atoms_move_out_from_slab_middle_A": {"Fe": -0.14}, "moment_within_spheres_of_topmost_atoms_μB": {"Fe": 3.1}, "their_moment_within_spheres_in_the_crystal_μB": {"Fe": 3.45}}, "structure": {"cell": {"a": 5.952, "b": 6.271, "c": 8.792}, "sites": [["Zn", "4e", 0, 0.25, 0.6409], ["Fe", "4c", 0.25, 0.25, 0.25], ["Sn", "4a", 0, 0, 0], ["O", "8h", 0, 0.0138, 0.2333], ["O", "8i", 0.2349, 0.25, 0.002]], "relaxed_in": "r²SCAN", "starting_structure": "a calculated one from the Alexandria database", "slab": {"atoms": 84, "thickness_A": 14.8, "surface_cell": {"a": 6.27, "b": 10.62, "gamma": 90.0}}}, "ground_state": {"method": "r²SCAN", "program": "dft", "energy_above_hull_meV_per_atom": 71, "magnetic_order": "antiferromagnetic"}, "notes_on_the_results": {"notes": ["In r²SCAN+U (U = 2.5 eV on Fe) the crystal has a gap of 0.46 eV. Here it's relaxed and cut without the U, which our slabs keep only for closed shells, or for magnets with a clear gap. The slab's d or f electrons may still have settled in other orbitals than the crystal's, which isn't checked directly.", "Another cut of this face gives 1.08 J/m², as the mean of its two sides."]}, "run_times": {"this_property": ["The learned potential PET-OMat, first guess at the structure, which DFT may not use (28 atoms): 15 s on 4 vCPUs (AMD EPYC).", "The learned potential PET-OMat, screening and relaxations of candidate slabs, 4 runs: from 80 s (at most 96 atoms, 1 face) to 5.5 min (at most 148 atoms, 5 faces) on 16 vCPUs (AMD EPYC), summing to 12 min.", "r²SCAN relaxation in a fixed cell, 5 runs (spin-polarised, cell with vacuum): from 4.6 min to 14 min (both of those: 84 atoms, 28 k-points, 6 steps) on 16 vCPUs (Intel Xeon), summing to 45 min.", "r²SCAN single point, 8 runs (spin-polarised): from 2.1 min (28 atoms, 756 k-points) to 14 min (84 atoms, 54 k-points, cell with vacuum) on 16 vCPUs, summing to 55 min.", "Together these used 30 vCPU-hours.", "These runs were for 5 cuts of its faces together."]}}